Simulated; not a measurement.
{"series": "A free film of a compound in the phase polar orthorhombic (Pca2₁) with (101) faces, 8 layers of cations thick, at its crystal's own lattice, with 1 × (O replaced by N on the polarisation's positive face and O replaced by F on its negative one) in the cell", "what_changes": "the compound", "about": "These values are gathered from the members' own records, and the series may have further members that aren't given here. A pair of members is compared in the methods that have both. The methods disagree on it if two put it in opposite orders, each by more than any stated margin, and it's otherwise too close to tell if one is within that margin. Signs are counted likewise. A percentage is null where the mean size is within the margin. Agreement between methods doesn't show that they're right.", "quantities": [{"quantity": "the mean surface energy of its two faces, against free HF, NH3 and H2O at 0 K, in J/m²", "methods_and_checks": ["Single points, in VASP unless another code is named, on r²SCAN+rVV10 structures that the learned potential PET-MAD searched, at 0 K with static nuclei. One-shot HSE06 is HSE06's energy and levels on r²SCAN+rVV10's orbitals, without self-consistency. It hasn't been checked against measurements. A search with twice the effort, from another seed, found a lower form, by over 0.02 J/m², in 3 of 34 films with an ending or moved ions that keep their phase. The largest gain was 0.09 J/m², or 8% of their mean surface energy. The records give the forms so found, but a film with no such start may have missed as much."], "members": [{"member": "HfO2", "note": "The bare film that its change counts from is only metastable, 0.27 J/m² over one that has left the phase, in r²SCAN+rVV10.", "r²SCAN+rVV10": 2.274, "r²SCAN": 1.997, "PBEsol": 1.852, "LDA": 2.133, "one-shot HSE06": 1.799, "HSE06": 1.792}, {"member": "ZrO2", "note": "The bare film that its change counts from is only metastable, 0.24 J/m² over one that has left the phase, in r²SCAN+rVV10.", "r²SCAN+rVV10": 2.07, "r²SCAN": 1.823, "PBEsol": 1.669, "LDA": 1.911, "one-shot HSE06": 1.657, "HSE06": 1.654}, {"member": "Hf0.5Zr0.5O2", "note": "The bare film that its change counts from is only metastable, 0.21 J/m² over one that has left the phase, in r²SCAN+rVV10.", "r²SCAN+rVV10": 2.158, "r²SCAN": 1.893, "PBEsol": 1.764, "LDA": 2.044, "one-shot HSE06": 1.722, "HSE06": 1.716}], "agreement": {"margin": 0.02, "all methods": {"on_each_member's_sign": {"agree": 3, "disagree": 0}, "on_each_pair's_order": {"agree": 3, "disagree": 0}}, "r²SCAN against r²SCAN+rVV10": {"on_each_member's_sign": {"agree": 3, "disagree": 0}, "on_each_pair's_order": {"agree": 3, "disagree": 0}, "mean_difference": -0.263, "mean_absolute_difference_as_percent_of_the_mean_size": 12.1, "mean_absolute_difference_in_changes_between_members_as_percent_of_their_mean_size": 14.7}, "PBEsol against r²SCAN+rVV10": {"on_each_member's_sign": {"agree": 3, "disagree": 0}, "on_each_pair's_order": {"agree": 3, "disagree": 0}, "mean_difference": -0.406, "mean_absolute_difference_as_percent_of_the_mean_size": 18.7, "mean_absolute_difference_in_changes_between_members_as_percent_of_their_mean_size": 13.7}, "LDA against r²SCAN+rVV10": {"on_each_member's_sign": {"agree": 3, "disagree": 0}, "on_each_pair's_order": {"agree": 3, "disagree": 0}, "mean_difference": -0.138, "mean_absolute_difference_as_percent_of_the_mean_size": 6.4, "mean_absolute_difference_in_changes_between_members_as_percent_of_their_mean_size": 22.1}, "one-shot HSE06 against r²SCAN+rVV10": {"on_each_member's_sign": {"agree": 3, "disagree": 0}, "on_each_pair's_order": {"agree": 3, "disagree": 0}, "mean_difference": -0.441, "mean_absolute_difference_as_percent_of_the_mean_size": 20.4, "mean_absolute_difference_in_changes_between_members_as_percent_of_their_mean_size": 30.4}, "HSE06 against r²SCAN+rVV10": {"on_each_member's_sign": {"agree": 3, "disagree": 0}, "on_each_pair's_order": {"agree": 3, "disagree": 0}, "mean_difference": -0.447, "mean_absolute_difference_as_percent_of_the_mean_size": 20.6, "mean_absolute_difference_in_changes_between_members_as_percent_of_their_mean_size": 32.4}}}, {"quantity": "the film's energy over the compound's usual crystal, against free HF, NH3 and H2O at 0 K, in meV per cation", "methods_and_checks": ["Single points, in VASP unless another code is named, on r²SCAN+rVV10 structures that the learned potential PET-MAD searched, at 0 K with static nuclei. One-shot HSE06 is HSE06's energy and levels on r²SCAN+rVV10's orbitals, without self-consistency. It hasn't been checked against measurements. A search with twice the effort, from another seed, found a lower form, by over 0.02 J/m², in 3 of 34 films with an ending or moved ions that keep their phase. The largest gain was 0.09 J/m², or 8% of their mean surface energy. The records give the forms so found, but a film with no such start may have missed as much."], "members": [{"member": "HfO2", "note": "The bare film that its change counts from is only metastable, 0.27 J/m² over one that has left the phase, in r²SCAN+rVV10.", "r²SCAN+rVV10": 690.4, "r²SCAN": 628.7, "PBEsol": 585.8, "LDA": 654.2, "one-shot HSE06": 582.7, "HSE06": 581.3}, {"member": "ZrO2", "note": "The bare film that its change counts from is only metastable, 0.24 J/m² over one that has left the phase, in r²SCAN+rVV10.", "r²SCAN+rVV10": 633.6, "r²SCAN": 577.5, "PBEsol": 535.1, "LDA": 592.9, "one-shot HSE06": 541.7, "HSE06": 541.2}, {"member": "Hf0.5Zr0.5O2", "note": "The bare film that its change counts from is only metastable, 0.21 J/m² over one that has left the phase, in r²SCAN+rVV10.", "r²SCAN+rVV10": 658.3, "r²SCAN": 598.3, "PBEsol": 561.8, "LDA": 630.3, "one-shot HSE06": 560.5, "HSE06": 559.4}], "agreement": {"margin": 3.0, "all methods": {"on_each_member's_sign": {"agree": 3, "disagree": 0}, "on_each_pair's_order": {"agree": 3, "disagree": 0}}, "r²SCAN against r²SCAN+rVV10": {"on_each_member's_sign": {"agree": 3, "disagree": 0}, "on_each_pair's_order": {"agree": 3, "disagree": 0}, "mean_difference": -59.3, "mean_absolute_difference_as_percent_of_the_mean_size": 9.0, "mean_absolute_difference_in_changes_between_members_as_percent_of_their_mean_size": 9.9}, "PBEsol against r²SCAN+rVV10": {"on_each_member's_sign": {"agree": 3, "disagree": 0}, "on_each_pair's_order": {"agree": 3, "disagree": 0}, "mean_difference": -99.9, "mean_absolute_difference_as_percent_of_the_mean_size": 15.1, "mean_absolute_difference_in_changes_between_members_as_percent_of_their_mean_size": 14.3}, "LDA against r²SCAN+rVV10": {"on_each_member's_sign": {"agree": 3, "disagree": 0}, "on_each_pair's_order": {"agree": 3, "disagree": 0}, "mean_difference": -35.0, "mean_absolute_difference_as_percent_of_the_mean_size": 5.3, "mean_absolute_difference_in_changes_between_members_as_percent_of_their_mean_size": 22.4}, "one-shot HSE06 against r²SCAN+rVV10": {"on_each_member's_sign": {"agree": 3, "disagree": 0}, "on_each_pair's_order": {"agree": 3, "disagree": 0}, "mean_difference": -99.1, "mean_absolute_difference_as_percent_of_the_mean_size": 15.0, "mean_absolute_difference_in_changes_between_members_as_percent_of_their_mean_size": 27.8}, "HSE06 against r²SCAN+rVV10": {"on_each_member's_sign": {"agree": 3, "disagree": 0}, "on_each_pair's_order": {"agree": 3, "disagree": 0}, "mean_difference": -100.0, "mean_absolute_difference_as_percent_of_the_mean_size": 15.2, "mean_absolute_difference_in_changes_between_members_as_percent_of_their_mean_size": 29.4}}}, {"quantity": "the film's gap, in eV", "methods_and_checks": ["Single points, in VASP unless another code is named, on r²SCAN+rVV10 structures that the learned potential PET-MAD searched, at 0 K with static nuclei. One-shot HSE06 is HSE06's energy and levels on r²SCAN+rVV10's orbitals, without self-consistency. The crystals' ionisation energies in HSE06, one-shot or self-consistent, against 9 from photoemission on oxides and GaN: 7% off on average (our mark is 10%), and 3 are too large in size; the changes between them are 71% off (mark 50%), and 24 of 27 go the right way. This missed our marks. A search with twice the effort, from another seed, found a lower form, by over 0.02 J/m², in 3 of 34 films with an ending or moved ions that keep their phase. The largest gain was 0.09 J/m², or 8% of their mean surface energy. The records give the forms so found, but a film with no such start may have missed as much. One-shot gaps are wider than self-consistent ones by 10% in TiO2, 32% in CeO2, and within 5% of them in our other compounds that had both."], "members": [{"member": "HfO2", "note": "The bare film that its change counts from is only metastable, 0.27 J/m² over one that has left the phase, in r²SCAN+rVV10.", "r²SCAN+rVV10": 4.05, "one-shot HSE06": 5.06, "HSE06": 4.89}, {"member": "ZrO2", "note": "The bare film that its change counts from is only metastable, 0.24 J/m² over one that has left the phase, in r²SCAN+rVV10.", "r²SCAN+rVV10": 3.54, "one-shot HSE06": 4.72, "HSE06": 4.53}, {"member": "Hf0.5Zr0.5O2", "note": "The bare film that its change counts from is only metastable, 0.21 J/m² over one that has left the phase, in r²SCAN+rVV10.", "r²SCAN+rVV10": 3.76, "one-shot HSE06": 4.89, "HSE06": 4.71}], "agreement": {"margin": 0.05, "all methods": {"on_each_member's_sign": {"agree": 3, "disagree": 0}, "on_each_pair's_order": {"agree": 3, "disagree": 0}}, "one-shot HSE06 against r²SCAN+rVV10": {"on_each_member's_sign": {"agree": 3, "disagree": 0}, "on_each_pair's_order": {"agree": 3, "disagree": 0}, "mean_difference": 1.11, "mean_absolute_difference_as_percent_of_the_mean_size": 29.3, "mean_absolute_difference_in_changes_between_members_as_percent_of_their_mean_size": 33.3}, "HSE06 against r²SCAN+rVV10": {"on_each_member's_sign": {"agree": 3, "disagree": 0}, "on_each_pair's_order": {"agree": 3, "disagree": 0}, "mean_difference": 0.927, "mean_absolute_difference_as_percent_of_the_mean_size": 24.5, "mean_absolute_difference_in_changes_between_members_as_percent_of_their_mean_size": 29.4}}}, {"quantity": "the crystal's ionisation energy through the film's faces, as their mean, in eV", "methods_and_checks": ["Single points, in VASP unless another code is named, on r²SCAN+rVV10 structures that the learned potential PET-MAD searched, at 0 K with static nuclei. One-shot HSE06 is HSE06's energy and levels on r²SCAN+rVV10's orbitals, without self-consistency. The crystals' ionisation energies in HSE06, one-shot or self-consistent, against 9 from photoemission on oxides and GaN: 7% off on average (our mark is 10%), and 3 are too large in size; the changes between them are 71% off (mark 50%), and 24 of 27 go the right way. This missed our marks. A search with twice the effort, from another seed, found a lower form, by over 0.02 J/m², in 3 of 34 films with an ending or moved ions that keep their phase. The largest gain was 0.09 J/m², or 8% of their mean surface energy. The records give the forms so found, but a film with no such start may have missed as much. One-shot gaps are wider than self-consistent ones by 10% in TiO2, 32% in CeO2, and within 5% of them in our other compounds that had both."], "members": [{"member": "HfO2", "note": "The bare film that its change counts from is only metastable, 0.27 J/m² over one that has left the phase, in r²SCAN+rVV10.", "r²SCAN+rVV10": 7.23, "one-shot HSE06": 7.98, "HSE06": 7.95}, {"member": "ZrO2", "note": "The bare film that its change counts from is only metastable, 0.24 J/m² over one that has left the phase, in r²SCAN+rVV10.", "r²SCAN+rVV10": 6.95, "one-shot HSE06": 7.69, "HSE06": 7.66}, {"member": "Hf0.5Zr0.5O2", "note": "The bare film that its change counts from is only metastable, 0.21 J/m² over one that has left the phase, in r²SCAN+rVV10.", "r²SCAN+rVV10": 7.12, "one-shot HSE06": 7.87, "HSE06": 7.83}], "agreement": {"margin": 0.05, "all methods": {"on_each_member's_sign": {"agree": 3, "disagree": 0}, "on_each_pair's_order": {"agree": 3, "disagree": 0}}, "one-shot HSE06 against r²SCAN+rVV10": {"on_each_member's_sign": {"agree": 3, "disagree": 0}, "on_each_pair's_order": {"agree": 3, "disagree": 0}, "mean_difference": 0.747, "mean_absolute_difference_as_percent_of_the_mean_size": 10.5, "mean_absolute_difference_in_changes_between_members_as_percent_of_their_mean_size": 3.6}, "HSE06 against r²SCAN+rVV10": {"on_each_member's_sign": {"agree": 3, "disagree": 0}, "on_each_pair's_order": {"agree": 3, "disagree": 0}, "mean_difference": 0.713, "mean_absolute_difference_as_percent_of_the_mean_size": 10.0, "mean_absolute_difference_in_changes_between_members_as_percent_of_their_mean_size": 3.6}}}, {"quantity": "the energy of the change from the bare film, against free HF, NH3 and H2O at 0 K, in eV for each pair of charges", "methods_and_checks": ["Single points, in VASP unless another code is named, on r²SCAN+rVV10 structures that the learned potential PET-MAD searched, at 0 K with static nuclei. One-shot HSE06 is HSE06's energy and levels on r²SCAN+rVV10's orbitals, without self-consistency. It hasn't been checked against measurements. A search with twice the effort, from another seed, found a lower form, by over 0.02 J/m², in 3 of 34 films with an ending or moved ions that keep their phase. The largest gain was 0.09 J/m², or 8% of their mean surface energy. The records give the forms so found, but a film with no such start may have missed as much."], "members": [{"member": "HfO2", "note": "The bare film that its change counts from is only metastable, 0.27 J/m² over one that has left the phase, in r²SCAN+rVV10.", "r²SCAN+rVV10": -0.436, "r²SCAN": -0.461, "PBEsol": -0.537, "LDA": -0.334, "one-shot HSE06": -0.601, "HSE06": -0.596}, {"member": "ZrO2", "note": "The bare film that its change counts from is only metastable, 0.24 J/m² over one that has left the phase, in r²SCAN+rVV10.", "r²SCAN+rVV10": -0.338, "r²SCAN": -0.36, "PBEsol": -0.531, "LDA": -0.519, "one-shot HSE06": -0.57, "HSE06": -0.574}, {"member": "Hf0.5Zr0.5O2", "note": "The bare film that its change counts from is only metastable, 0.21 J/m² over one that has left the phase, in r²SCAN+rVV10.", "r²SCAN+rVV10": -0.226, "r²SCAN": -0.264, "PBEsol": -0.309, "LDA": -0.053, "one-shot HSE06": -0.374, "HSE06": -0.364}], "agreement": {"margin": 0.03, "all methods": {"on_each_member's_sign": {"agree": 3, "disagree": 0}, "on_each_pair's_order": {"agree": 2, "disagree": 1}}, "r²SCAN against r²SCAN+rVV10": {"on_each_member's_sign": {"agree": 3, "disagree": 0}, "on_each_pair's_order": {"agree": 3, "disagree": 0}, "mean_difference": -0.0283, "mean_absolute_difference_as_percent_of_the_mean_size": 8.5, "mean_absolute_difference_in_changes_between_members_as_percent_of_their_mean_size": 7.6}, "PBEsol against r²SCAN+rVV10": {"on_each_member's_sign": {"agree": 3, "disagree": 0}, "on_each_pair's_order": {"agree": 2, "disagree": 0, "too_close_to_tell": 1}, "mean_difference": -0.126, "mean_absolute_difference_as_percent_of_the_mean_size": 37.7, "mean_absolute_difference_in_changes_between_members_as_percent_of_their_mean_size": 52.4}, "LDA against r²SCAN+rVV10": {"on_each_member's_sign": {"agree": 3, "disagree": 0}, "on_each_pair's_order": {"agree": 2, "disagree": 1}, "mean_difference": 0.0313, "mean_absolute_difference_as_percent_of_the_mean_size": 45.6, "mean_absolute_difference_in_changes_between_members_as_percent_of_their_mean_size": 168.6}, "one-shot HSE06 against r²SCAN+rVV10": {"on_each_member's_sign": {"agree": 3, "disagree": 0}, "on_each_pair's_order": {"agree": 3, "disagree": 0}, "mean_difference": -0.182, "mean_absolute_difference_as_percent_of_the_mean_size": 54.5, "mean_absolute_difference_in_changes_between_members_as_percent_of_their_mean_size": 40.0}, "HSE06 against r²SCAN+rVV10": {"on_each_member's_sign": {"agree": 3, "disagree": 0}, "on_each_pair's_order": {"agree": 2, "disagree": 0, "too_close_to_tell": 1}, "mean_difference": -0.178, "mean_absolute_difference_as_percent_of_the_mean_size": 53.4, "mean_absolute_difference_in_changes_between_members_as_percent_of_their_mean_size": 46.7}}}, {"quantity": "the mean surface stress, in N/m", "methods_and_checks": ["Single points, in VASP unless another code is named, on r²SCAN+rVV10 structures that the learned potential PET-MAD searched, at 0 K with static nuclei. One-shot HSE06 is HSE06's energy and levels on r²SCAN+rVV10's orbitals, without self-consistency. It hasn't been checked against measurements. A search with twice the effort, from another seed, found a lower form, by over 0.02 J/m², in 3 of 34 films with an ending or moved ions that keep their phase. The largest gain was 0.09 J/m², or 8% of their mean surface energy. The records give the forms so found, but a film with no such start may have missed as much."], "members": [{"member": "HfO2", "note": "The bare film that its change counts from is only metastable, 0.27 J/m² over one that has left the phase, in r²SCAN+rVV10.", "r²SCAN+rVV10": 1.42}, {"member": "ZrO2", "note": "The bare film that its change counts from is only metastable, 0.24 J/m² over one that has left the phase, in r²SCAN+rVV10.", "r²SCAN+rVV10": -0.31}, {"member": "Hf0.5Zr0.5O2", "note": "The bare film that its change counts from is only metastable, 0.21 J/m² over one that has left the phase, in r²SCAN+rVV10.", "r²SCAN+rVV10": 1.46}]}, {"quantity": "the vacuum's level beside the polarisation's negative face, over that beside its positive one, in eV", "methods_and_checks": ["Single points, in VASP unless another code is named, on r²SCAN+rVV10 structures that the learned potential PET-MAD searched, at 0 K with static nuclei. One-shot HSE06 is HSE06's energy and levels on r²SCAN+rVV10's orbitals, without self-consistency. It hasn't been checked against measurements. A search with twice the effort, from another seed, found a lower form, by over 0.02 J/m², in 3 of 34 films with an ending or moved ions that keep their phase. The largest gain was 0.09 J/m², or 8% of their mean surface energy. The records give the forms so found, but a film with no such start may have missed as much."], "members": [{"member": "HfO2", "note": "The bare film that its change counts from is only metastable, 0.27 J/m² over one that has left the phase, in r²SCAN+rVV10.", "r²SCAN+rVV10": 0.73, "r²SCAN": 0.74, "PBEsol": 0.71, "LDA": 0.71}, {"member": "ZrO2", "note": "The bare film that its change counts from is only metastable, 0.24 J/m² over one that has left the phase, in r²SCAN+rVV10.", "r²SCAN+rVV10": 0.92, "r²SCAN": 0.94, "PBEsol": 0.92, "LDA": 0.91}, {"member": "Hf0.5Zr0.5O2", "note": "The bare film that its change counts from is only metastable, 0.21 J/m² over one that has left the phase, in r²SCAN+rVV10.", "r²SCAN+rVV10": 0.63, "r²SCAN": 0.63, "PBEsol": 0.62, "LDA": 0.61}], "agreement": {"margin": 0.05, "all methods": {"on_each_member's_sign": {"agree": 3, "disagree": 0}, "on_each_pair's_order": {"agree": 3, "disagree": 0}}, "r²SCAN against r²SCAN+rVV10": {"on_each_member's_sign": {"agree": 3, "disagree": 0}, "on_each_pair's_order": {"agree": 3, "disagree": 0}, "mean_difference": 0.01, "mean_absolute_difference_as_percent_of_the_mean_size": 1.3, "mean_absolute_difference_in_changes_between_members_as_percent_of_their_mean_size": 6.9}, "PBEsol against r²SCAN+rVV10": {"on_each_member's_sign": {"agree": 3, "disagree": 0}, "on_each_pair's_order": {"agree": 3, "disagree": 0}, "mean_difference": -0.01, "mean_absolute_difference_as_percent_of_the_mean_size": 1.3, "mean_absolute_difference_in_changes_between_members_as_percent_of_their_mean_size": 6.9}, "LDA against r²SCAN+rVV10": {"on_each_member's_sign": {"agree": 3, "disagree": 0}, "on_each_pair's_order": {"agree": 3, "disagree": 0}, "mean_difference": -0.0167, "mean_absolute_difference_as_percent_of_the_mean_size": 2.2, "mean_absolute_difference_in_changes_between_members_as_percent_of_their_mean_size": 3.4}}}, {"quantity": "the polar shift in the film's middle, as a percentage of the crystal's", "methods_and_checks": ["Single points, in VASP unless another code is named, on r²SCAN+rVV10 structures that the learned potential PET-MAD searched, at 0 K with static nuclei. One-shot HSE06 is HSE06's energy and levels on r²SCAN+rVV10's orbitals, without self-consistency. It hasn't been checked against measurements. A search with twice the effort, from another seed, found a lower form, by over 0.02 J/m², in 3 of 34 films with an ending or moved ions that keep their phase. The largest gain was 0.09 J/m², or 8% of their mean surface energy. The records give the forms so found, but a film with no such start may have missed as much."], "members": [{"member": "HfO2", "note": "The bare film that its change counts from is only metastable, 0.27 J/m² over one that has left the phase, in r²SCAN+rVV10.", "r²SCAN+rVV10": 103.0}, {"member": "ZrO2", "note": "The bare film that its change counts from is only metastable, 0.24 J/m² over one that has left the phase, in r²SCAN+rVV10.", "r²SCAN+rVV10": 97.0}, {"member": "Hf0.5Zr0.5O2", "note": "The bare film that its change counts from is only metastable, 0.21 J/m² over one that has left the phase, in r²SCAN+rVV10.", "r²SCAN+rVV10": 103.0}]}]}